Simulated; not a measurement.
{"conductor": "NiAl (CsCl type)", "boundary": "Σ3 (111)[1-10] symmetric tilt boundary", "disorientation_deg": 60.0, "guest": "W in place of Ni", "series": ["The resistance that guests add to the Σ3 (111)[1-10] symmetric tilt boundary of NiAl (CsCl type)", "The resistance that W adds to conductors' grain boundaries"], "method": "Landauer transmission at zero bias between two semi-infinite perfect crystals, from plane-wave PAW DFT in our DFT code, in r²SCAN, PBEsol and LAK (the meta-GGA of Lebeda, Aschebrock and Kümmel), all on one structure. The junction's potential comes from a slab of 61 atoms, with about 15 Å or more of each crystal, k-points that span 38 Å or more, a Gaussian smearing of 0.1 eV and no search for lower electronic states. Each crystal's potential comes from a bulk run of its own. The plane waves fade out smoothly around 480 eV in r²SCAN, 360 eV in PBEsol and 570 eV in LAK. The conductance per area, G, is averaged over the electrons' energies at 300 K, with the atoms at rest, and is summed over 1,496 inequivalent k-points in r²SCAN, which the program refined. With G₁ and G₂ the perfect crystals' ballistic conductances, the specific resistance is 1/G − (1/G₁ + 1/G₂)/2, a formula that takes the arriving electrons' directions to be randomised. 1 fΩ m² is 10⁻¹⁵ Ω m². Those sizes and methods are of the cell with 7.04 guests per nm². The clean boundary has the same cutoffs, in its own repeat.", "structure_found_by": "The clean boundary is flat, ordered and at 0 K. 665 trials on interatomic potentials, ranked by the learned potential PET-MAD, proposed its forms, at the crystal's own composition. r²SCAN relaxed the best in a periodic bicrystal, whose boundaries are about 14 Å apart, and this is the lowest that ended soundly, or the simplest that ties with it. It was then set between two perfect crystals at r²SCAN's lattice, which were held at the offset of that bicrystal's grains, and r²SCAN relaxed the 21 Å between them again, in a slab with about 7 Å or more of each. At 1.76 guests per nm², a learned potential proposed the guest's sites, r²SCAN relaxed 2 of them, and the lowest sound one was taken. Each denser cell starts from that site in a smaller repeat, with no new search, so it needn't be the lowest form at its coverage, and whether it would form wasn't calculated. Every cell was relaxed as a bicrystal with guests at one of its two boundaries, whose grains could part and slide, and then between perfect crystals as the clean one was. The guests are an ordered array, and not a random one. The dilute guest had no moment over 0.1 μB, so no cell has spin.", "tests": "On 15 ordered grain boundaries in 11 conductors, 25 Å of each crystal in the slab changed the resistance by at most 0.5%. Relaxing a region about 10 Å thicker around each of those boundaries changed its resistance by at most 2%. As a second code, SIESTA with TBtrans repeated 200 of our smaller ordered boundaries in PBEsol, on the same structures and by the same formula. Of those, 95 had a guest, and 183 were drawn at random. It gave no result on 2 more. Our DFT code's whole resistance differed from SIESTA's by a median 1.3%, and by at most 20%. In seven null tests, in which the guest was the host's own atom in a shaken supercell, the resistance came within 1.5% of the clean boundary's, and our margin for a real change is twice that. Without the refined run, what the guests add in the main method moved by a median 0.2% of the clean boundary's resistance, and by at most 3%, in 51 cells of 19 cases. A null test at copper's coherent twin was then 3.6% off, so without that run the margin is 7% at a boundary that reflects under a tenth.", "lab_check": "We found no usable measurement of what a known amount of an impurity adds to a boundary's resistance. On elemental metals' clean boundaries this method missed its lab check, as in earlier studies, since real polycrystals resisted up to several times as much.", "the_dilute_site": {"about": "In r²SCAN, PBEsol and RPBE, on r²SCAN's structures, scaled to each method's lattice, at a fixed length and at 0 K. A negative energy favours the boundary over the guest's lowest such site in the bulk. That form was also relaxed in a larger cell, of 432 sites, and these energies count from there. In 20 tests, twice the area moved such an energy by about 0.04 eV on average (3 to 6% of the mean size), and by 0.2 eV at most. The lab check above isn't of these energies.", "sort": "in place of Ni", "distance_from_the_boundary's_plane_A": 2.56}, "by_coverage": [{"guests_per_nm2": 1.76, "guests'_spacing_along_their_rows_and_between_those_A": [8.1, 7.0], "doubts": ["Some of these results are doubtful; see the notes after them."], "results": {"r²SCAN": {"specific_resistance_fOhm_m2": 1.08, "conductance_per_fOhm_m2": 0.4978, "perfect_crystal's_ballistic_conductance_per_fOhm_m2": 1.08, "percent_of_channels_reflected": 53.9, "program's_estimate_of_the_k_sum's_error_in_the_conductance_percent": 0.7}, "PBEsol": {"specific_resistance_fOhm_m2": 1.05, "conductance_per_fOhm_m2": 0.5064, "perfect_crystal's_ballistic_conductance_per_fOhm_m2": 1.08, "percent_of_channels_reflected": 53.2, "program's_estimate_of_the_k_sum's_error_in_the_conductance_percent": 0.7}, "LAK": {"specific_resistance_fOhm_m2": 1.12, "conductance_per_fOhm_m2": 0.4877, "perfect_crystal's_ballistic_conductance_per_fOhm_m2": 1.08, "percent_of_channels_reflected": 54.7, "program's_estimate_of_the_k_sum's_error_in_the_conductance_percent": 0.7}}, "clean_boundary's_specific_resistance_fOhm_m2": {"r²SCAN": 0.7, "PBEsol": 0.679, "LAK": 0.718}, "added_resistance_fOhm_m2": {"r²SCAN": 0.383, "PBEsol": 0.372, "LAK": 0.404}, "added_as_percent_of_the_clean": {"r²SCAN": 55, "PBEsol": 55, "LAK": 56}, "agreement": "All 3 methods with a value have it raise the resistance, by 55% to 56%.", "in_r²SCAN": {"guest's_neighbours_within_1.25_times_its_shortest_bonds_A": {"Al": [2.56, 2.56, 2.56, 2.59, 2.59, 2.59, 2.62, 2.65], "Ni": [2.73, 2.73, 2.73, 2.92, 2.92, 2.92]}, "widening_over_the_clean_boundary_A": 0.07, "grains'_slide_from_the_start_A": 0.0, "largest_change_in_a_distance_under_3.5_A_from_the_start_A": 0.03, "guest's_Bader_charge_e": -2.77}, "notes_on_the_results": {"doubts": ["In r²SCAN and PBEsol and LAK this cell or the clean one lacks the second, refined self-consistent run, so their difference is less sure."]}}, {"guests_per_nm2": 3.52, "guests'_spacing_along_their_rows_and_between_those_A": [4.0, 7.0], "doubts": ["Some of these results are doubtful; see the notes after them."], "results": {"r²SCAN": {"specific_resistance_fOhm_m2": 1.24, "conductance_per_fOhm_m2": 0.4619, "perfect_crystal's_ballistic_conductance_per_fOhm_m2": 1.08, "percent_of_channels_reflected": 57.3, "program's_estimate_of_the_k_sum's_error_in_the_conductance_percent": 0.8}, "PBEsol": {"specific_resistance_fOhm_m2": 1.18, "conductance_per_fOhm_m2": 0.4747, "perfect_crystal's_ballistic_conductance_per_fOhm_m2": 1.08, "percent_of_channels_reflected": 56.2, "program's_estimate_of_the_k_sum's_error_in_the_conductance_percent": 0.7}, "LAK": {"specific_resistance_fOhm_m2": 1.3, "conductance_per_fOhm_m2": 0.4482, "perfect_crystal's_ballistic_conductance_per_fOhm_m2": 1.08, "percent_of_channels_reflected": 58.4, "program's_estimate_of_the_k_sum's_error_in_the_conductance_percent": 0.8}}, "clean_boundary's_specific_resistance_fOhm_m2": {"r²SCAN": 0.7, "PBEsol": 0.679, "LAK": 0.718}, "added_resistance_fOhm_m2": {"r²SCAN": 0.541, "PBEsol": 0.506, "LAK": 0.586}, "added_as_percent_of_the_clean": {"r²SCAN": 77, "PBEsol": 74, "LAK": 82}, "agreement": "All 3 methods with a value have it raise the resistance, by 74% to 82%.", "in_r²SCAN": {"guest's_neighbours_within_1.25_times_its_shortest_bonds_A": {"Al": [2.53, 2.58, 2.6, 2.6, 2.62, 2.62, 2.66, 2.67], "Ni": [2.66, 2.66, 2.82, 2.93, 2.93, 2.97]}, "widening_over_the_clean_boundary_A": 0.14, "grains'_slide_from_the_start_A": 0.11, "largest_change_in_a_distance_under_3.5_A_from_the_start_A": 0.16, "guest's_Bader_charge_e": -2.45}, "notes_on_the_results": {"doubts": ["In r²SCAN and PBEsol and LAK this cell or the clean one lacks the second, refined self-consistent run, so their difference is less sure."]}}, {"guests_per_nm2": 7.04, "guests'_spacing_along_their_rows_and_between_those_A": [4.0, 3.5], "doubts": ["Some of these results are doubtful; see the notes after them."], "results": {"r²SCAN": {"specific_resistance_fOhm_m2": 0.623, "conductance_per_fOhm_m2": 0.6453, "perfect_crystal's_ballistic_conductance_per_fOhm_m2": 1.08, "percent_of_channels_reflected": 40.2, "program's_estimate_of_the_k_sum's_error_in_the_conductance_percent": 0.5}, "PBEsol": {"specific_resistance_fOhm_m2": 0.632, "conductance_per_fOhm_m2": 0.6428, "perfect_crystal's_ballistic_conductance_per_fOhm_m2": 1.08, "percent_of_channels_reflected": 40.6, "program's_estimate_of_the_k_sum's_error_in_the_conductance_percent": 0.4}, "LAK": {"specific_resistance_fOhm_m2": 0.627, "conductance_per_fOhm_m2": 0.6428, "perfect_crystal's_ballistic_conductance_per_fOhm_m2": 1.08, "percent_of_channels_reflected": 40.3, "program's_estimate_of_the_k_sum's_error_in_the_conductance_percent": 0.4}}, "clean_boundary's_specific_resistance_fOhm_m2": {"r²SCAN": 0.7, "PBEsol": 0.679, "LAK": 0.718}, "added_resistance_fOhm_m2": {"r²SCAN": -0.077, "PBEsol": -0.047, "LAK": -0.09}, "added_as_percent_of_the_clean": {"r²SCAN": -11, "PBEsol": -7, "LAK": -13}, "agreement": "All 3 methods with a value have it lower the resistance, by 7% to 13%.", "in_r²SCAN": {"guest's_neighbours_within_1.25_times_its_shortest_bonds_A": {"Al": [2.65, 2.65, 2.65, 2.68, 2.68, 2.68, 2.75, 2.76], "Ni": [2.67, 2.67, 2.67, 3.01, 3.01, 3.01]}, "widening_over_the_clean_boundary_A": 0.27, "grains'_slide_from_the_start_A": 0.01, "largest_change_in_a_distance_under_3.5_A_from_the_start_A": 0.47, "guest's_Bader_charge_e": -1.62}, "notes_on_the_results": {"doubts": ["In r²SCAN and PBEsol and LAK this cell or the clean one lacks the second, refined self-consistent run, so their difference is less sure."]}}], "the_boundary": {"about": "In r²SCAN, for the clean boundary in the periodic bicrystal. A bond joins unlike atoms within 3.1 Å. An atom is disturbed if its neighbours lie, as a root mean square, over a tenth of the shortest bond from their places in either grain.", "lattice_constants_A": [2.864, 2.864, 2.864], "energy_J_m2": 0.834, "excess_volume_A3_per_A2": 0.34, "repeat's_area_A2": 14.2, "the_boundary's_plane_is": "a mirror", "disturbed_atoms_per_nm2": 35.2, "net_bonds_missing_per_nm2": 14.1, "shortest_distances_A": {"bicrystal": {"Al–Al": 2.83, "Al–Ni": 2.34, "Ni–Ni": 2.36}, "bulk": {"Al–Al": 2.86, "Al–Ni": 2.48, "Ni–Ni": 2.86}}}, "structure_at_7.04_guests_per_nm2": {"guest's_place_among_the_atoms_between_counted_from_0": 9, "repeat_in_the_plane_A": [[4.05, 0.0, 0.0], [2.025, 3.5074, 0.0]], "lower_crystal": {"fills_the_heights_below_A": 3.025, "vectors_A": [[-2.025, 3.5074, 0.0], [-4.05, 0.0, 0.0], [-2.025, 1.1691, 1.6534]], "atoms_A": [["Ni", 3.04, 1.758, 4.265], ["Al", 3.04, 1.758, 6.746]]}, "atoms_between_A": [["Al", 5.065, 2.927, 3.433], ["Ni", 3.04, 1.758, 4.268], ["Al", 1.015, 0.589, 5.08], ["Ni", 5.065, 2.927, 5.91], ["Al", 3.04, 1.758, 6.761], ["Ni", 1.015, 0.589, 7.517], ["Al", 5.065, 2.927, 8.422], ["Ni", 3.04, 1.758, 9.285], ["Al", 1.015, 0.589, 9.935], ["W", 5.065, 2.927, 11.176], ["Ni", 1.015, 0.588, 12.462], ["Al", 3.04, 1.758, 12.487], ["Al", 5.065, 2.927, 13.931], ["Ni", 1.015, 0.588, 14.913], ["Al", 3.04, 1.758, 15.621], ["Ni", 5.065, 2.927, 16.42], ["Al", 1.015, 0.588, 17.312], ["Ni", 3.04, 1.758, 18.099], ["Al", 5.065, 2.927, 18.936], ["Ni", 1.014, 0.588, 19.776], ["Al", 3.039, 1.758, 20.586], ["Ni", 5.064, 2.927, 21.429], ["Al", 1.014, 0.588, 22.243], ["Ni", 3.039, 1.758, 23.068], ["Al", 5.064, 2.927, 23.901]], "upper_crystal": {"fills_the_heights_above_A": 24.307, "vectors_A": [[2.025, -3.5074, 0.0], [4.05, 0.0, 0.0], [2.025, -1.1691, 1.6534]], "atoms_A": [["Ni", 3.039, 1.758, 18.107], ["Al", 3.039, 1.758, 20.587]]}}, "run_times": ["r²SCAN relaxation between two leads, in our DFT code, 2 runs (41 atoms): 14 to 135 s each on 16 vCPUs (AMD EPYC, Intel Xeon 6975P-C).", "r²SCAN relaxation of a bicrystal and its third vector, in our DFT code (128 atoms): 11 s on one H100.", "r²SCAN relaxation of a bicrystal and its third vector, in our DFT code (128 atoms): 12 s on 32 vCPUs (AMD EPYC).", "r²SCAN relaxation between two leads, in our DFT code (160 atoms): 17 s on one H100.", "r²SCAN transmission in our DFT code, 2 runs (122 to 240 atoms): 66 to 184 s each on one H100.", "PBEsol transmission in our DFT code, 2 runs (122 to 240 atoms): 57 to 121 s each on one H100.", "LAK transmission in our DFT code, 2 runs (122 to 240 atoms): 130 to 218 s each on one H100.", "r²SCAN transmission in our DFT code, 2 runs (61 atoms): 159 to 1,172 s each on 16 vCPUs (Intel Xeon 6975P-C).", "PBEsol transmission in our DFT code, 2 runs (61 atoms): 201 to 1,439 s each on 16 vCPUs (Intel Xeon).", "LAK transmission in our DFT code, 2 runs (61 atoms): 148 to 2,246 s each on 16 vCPUs (AMD EPYC, Intel Xeon).", "r²SCAN relaxation of a bicrystal and its third vector, in our DFT code, 4 runs (32 to 64 atoms): 16 to 191 s each on 16 vCPUs (Intel Xeon).", "r²SCAN relaxation between two leads, in our DFT code (82 atoms): 82 s on 32 vCPUs (AMD EPYC 9755)."]}